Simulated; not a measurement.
{"step": "CH2CHCHCH2* → CH2CHCCH2* + H*", "covered_by": "O*, 6 in the cell, or 5.6 a nm²", "face": "Rh(211)", "about": "Part of a network of reactions for the thermal atomic layer deposition of Rh on itself. The slab was cut from the crystal at rev-vdW-DF2's lattice (a = 3.811 Å), and is 8.4 Å thick, with its lowest 50% of atoms held. It has (111) terraces three atoms wide, between (100) steps. In rev-vdW-DF2's tests of this slab with Cl, CO and an adatom, a finer k-mesh than the energies' moved an energy of adsorption by up to 0.02 eV (1.3%), a wider cell (where the site was the same) by 0.006 eV (0.4%), and more held layers by 0.03 eV (1.7%), where the percentages are of those energies' mean size. The clean slab has no moment in rev-vdW-DF2, but r²SCAN+rVV10 has a magnetic state that is 2 meV an atom lower, which isn't used.", "method": "Plane-wave PAW DFT in our DFT code. rev-vdW-DF2 made the structures and vibrations, from starts that learned potentials proposed, and r²SCAN+rVV10, optB88-vdW and RPBE are single points on those structures. optB88-vdW is close kin to rev-vdW-DF2, so their agreement shows little. RPBE has no dispersion, so it binds large fragments too weakly, to the slab and to each other. A star marks what is adsorbed. Energies are electronic, with no zero-point energy unless they say so. PET-MAD ran with D3 dispersion. The slab is Rh72, with its lowest 36 atoms held, in a cell of 1.07 nm² by 25 Å, with a dipole correction. Its k-mesh is 2×2 shifted for structures and 3×3 for energies, which are extrapolated from a Gaussian smearing of 0.2 eV. Each energy had a search for lower electronic states. rev-vdW-DF2's also tested for a magnet, and the other methods have spin only where it found one. In a bond or a structure the slab's atoms are marked (s) and the layer's (l), and z is from the slab's highest atom under the layer alone. Atoms count as bonded within 1.22 times the sum of their covalent radii plus 0.1 Å, and hollows of different stacking aren't told apart. Wavenumbers are with the slab held still, so by the reduced mass the stretch of a bond to one of its atoms is too low, by up to about half where that atom is much the lighter. The layer is held still too, so the stretch of a heavy atom's bond to one of its light atoms can be several times too low. The layer's copies are spectators, and whatever the equation names is added to them. Every structure has that same count, which stay whole on the slab but are arranged anew, and its energy is taken against the layer alone, as its own search arranged it, which needn't be the lowest way. What is added can squeeze the spectators into the rest of a small cell, which can cost more than on a wide face at this coverage. Only a metal atom that is added, bare or in a complex, may bond to spectators, and not if one of its ligands is their like. Any other bond to one counts as another species, and so as another step. Whether such a layer would form, or last at a process's temperature, isn't tested here. Each reactant and product is at its lowest found, in a cell of its own with the whole layer.", "the_layer_alone_in_rev-vdW-DF2": {"copies_by_their_bonds": {"O to 3 Rh": 6}}, "search": "The learned potential PET-MAD began 18 scans and 40 guesses with the bonds half made, tried tops in 80 further arrangements of the spectators, and refined the lowest. DFT tried 2 of its lowest paths, and a lower one may exist. Moves between sites, of the spectators too, are taken to be faster than the step.", "known_errors": ["Against 15 barriers of small molecules on Ru, Rh, Ir and NiAl, derived from measurements (three are those of functionals that match molecular beams, one of them RPBE), the mean absolute error was 0.41 eV (46% of the mean size) in rev-vdW-DF2, 0.50 (55%) in r²SCAN+rVV10, 0.35 (39%) in optB88-vdW and 0.16 (18%) in RPBE. On average rev-vdW-DF2 put the 7 from the gas 0.56 eV (77%) too low, the 5 splittings on the surface 0.29 eV (31%) too low and the 3 recombinations 0.28 eV (22%) too high. In rev-vdW-DF2, 29 differences between them of over 0.2 eV (0.87 on average) were 58% off, and 86% had the right sign. So rev-vdW-DF2 missed our pass mark (0.2 eV and 25%, with differences under 50% off and 85% right in sign). RPBE met it. Trends between faces are barely tested. No measured case had a halogen, a precursor or a large ligand, or was on Mo or a silicide.", "That check is of clean faces. Among spectators only two values were checked, water's binding among O on Ru and CO's barrier to burning among O on Rh (with 0.44 of a layer, against the measured 0.5), and the mean absolute error was 0.18 eV (20% of the mean size) in rev-vdW-DF2, 0.33 (37%) in r²SCAN+rVV10, 0.18 (21%) in optB88-vdW and 0.27 (30%) in RPBE. These are too few for a pass.", "A lower arrangement may exist. A fragment that is no step's reactant has seldom had such a start.", "Of 161 random states and tops on covered faces, a search twice as long from another seed found one lower by over 0.1 eV for 29 (18%), by 1.12 eV at most, and only a higher one for 25. It found one for 1 of the 2 that had none.", "In 14 random cases with no spin in the narrower cells, VASP's r²SCAN+rVV10 gave the saddles' heights over their two ends within 0.008 eV of this program's on average (1.0% of their mean size), and 0.04 eV at worst."], "outcome": "The top is a saddle that was converged on DFT's forces, with a negative curvature along its mode. DFT relaxations from its two sides gave the structures before and after it. Those could stop at 0.05 eV/Å, so either may be a shelf and no true minimum.", "top_above_the_reactants_eV": {"covered": {"rev-vdW-DF2": 1.13, "r²SCAN+rVV10": 1.17, "optB88-vdW": 1.31, "RPBE": 1.4, "range": "0.27 eV, 22% of their mean size (0.18 eV without RPBE)"}, "clean": {"rev-vdW-DF2": 0.96, "r²SCAN+rVV10": 0.99, "optB88-vdW": 1.02, "RPBE": 1.15}}, "top_above_the_free_molecule_eV": {"covered": {"rev-vdW-DF2": -1.12, "r²SCAN+rVV10": -1.47, "optB88-vdW": -0.89, "RPBE": 0.43, "range": "1.90 eV, 194% of their mean size (0.58 eV without RPBE)", "signs": "differ, but only by RPBE's"}, "clean": {"rev-vdW-DF2": -1.93, "r²SCAN+rVV10": -2.31, "optB88-vdW": -1.77, "RPBE": -0.59}}, "top_above_the_products_eV": {"covered": {"rev-vdW-DF2": 0.6, "r²SCAN+rVV10": 0.63, "optB88-vdW": 0.58, "RPBE": 0.45, "range": "0.18 eV, 32% of their mean size (0.05 eV without RPBE)"}, "clean": {"rev-vdW-DF2": 0.49, "r²SCAN+rVV10": 0.54, "optB88-vdW": 0.46, "RPBE": 0.24}}, "reaction_energy_eV": {"covered": {"rev-vdW-DF2": 0.53, "r²SCAN+rVV10": 0.54, "optB88-vdW": 0.73, "RPBE": 0.95, "range": "0.42 eV, 61% of their mean size (0.20 eV without RPBE)", "signs": "agree"}, "clean": {"rev-vdW-DF2": 0.47, "r²SCAN+rVV10": 0.45, "optB88-vdW": 0.56, "RPBE": 0.91}}, "rise_of_the_top_from_the_clean_face_eV": {"rev-vdW-DF2": 0.8, "r²SCAN+rVV10": 0.84, "optB88-vdW": 0.88, "RPBE": 1.02, "range": "0.22 eV, 25% of their mean size (0.08 eV without RPBE)", "signs": "agree"}, "rates": {"about": "By transition-state theory, at kT/h over the highest in free energy of the top and the two sides, with no tunnelling, diffusion or count of equivalent paths. Where two fragments meet, a constant is per site, and is to be multiplied by both coverages. The adsorbate's atoms vibrate harmonically on a rigid slab, with imaginary modes and those under 50 cm⁻¹ raised to that, which understates the entropy of what is loosely bound. They leave out the layer's own vibrations and the entropy of its arrangements.", "°C": [200, 300, 400], "forward": {"rev-vdW-DF2_zero_point_change_to_the_top_eV": -0.22, "rev-vdW-DF2_prefactor_over_the_top_at_300_°C_per_s": "2.0e+12", "log10_rate_constant_per_s": {"rev-vdW-DF2": [2.6, 4.3, 5.6], "r²SCAN+rVV10": [2.2, 4.0, 5.3], "optB88-vdW": [0.6, 2.7, 4.2], "RPBE": [-0.3, 1.9, 3.5], "range": [2.9, 2.4, 2.1], "range_without_RPBE": [2.0, 1.6, 1.4]}}, "backward": {"rev-vdW-DF2_zero_point_change_to_the_top_eV": -0.03, "rev-vdW-DF2_prefactor_over_the_top_at_300_°C_per_s": "1.0e+13", "log10_rate_constant_per_s": {"rev-vdW-DF2": [6.9, 8.0, 8.8], "r²SCAN+rVV10": [6.6, 7.8, 8.6], "optB88-vdW": [7.1, 8.2, 9.0], "RPBE": [8.5, 9.3, 9.9], "range": [1.9, 1.5, 1.3], "range_without_RPBE": [0.5, 0.4, 0.4]}}, "from_the_gas": {"about": "Of an ideal gas that is trapped at every collision, and then either leaves or takes this step, on 15 sites a nm². It assumes a free way to where the path begins, which may be a ready hole in the layer, so the real chance may be orders of magnitude lower.", "collisions_per_site_and_s_at_10_Pa": [11000.0, 10000.0, 9200.0], "log10_chance_per_collision_if_the_way_in_is_free": {"rev-vdW-DF2": [0.0, 0.0, 0.0], "r²SCAN+rVV10": [0.0, 0.0, 0.0], "optB88-vdW": [0.0, 0.0, 0.0], "RPBE": [-8.7, -8.1, -7.6], "range": [8.7, 8.1, 7.6], "range_without_RPBE": [0.0, 0.0, 0.0]}}}, "in_rev-vdW-DF2": {"apart": {"CH2CHCHCH2*": "C to 1 Rh (×4)", "CH2CHCCH2*": "C to 1 Rh (×3); C to 2 Rh", "H*": "H to 2 Rh"}, "along_the_path": {"before": {"eV_against_the_top_on_the_structures_mesh": -0.91, "parting_C4–H5_Å": 1.1, "bonded": "C to 1 Rh (×4)"}, "top": {"eV_against_the_top_on_the_structures_mesh": 0.0, "parting_C4–H5_Å": 1.57, "bonded": "C to 1 Rh (×3); C to 2 Rh; H to 2 Rh"}, "after": {"eV_against_the_top_on_the_structures_mesh": -0.28, "parting_C4–H5_Å": 2.44, "bonded": "C to 1 Rh (×3); C to 2 Rh; H to 3 Rh"}}, "at_the_top": {"bonds_to_the_slab_Å": {"C1–Rh(s)": [2.14], "C4–Rh(s)": [2.05, 2.17], "H5–Rh(s)": [1.74, 1.97], "C6–Rh(s)": [2.24], "C8–Rh(s)": [2.12]}, "own_bonds_Å": {"C1–C4": 1.47, "C4–C6": 1.44, "C6–C8": 1.44}, "bader_charge_e": -0.19, "bader_charges_e": {"C1": -0.1, "C4": -0.21, "C6": -0.06, "C8": -0.1}, "work_function_eV": {"the_layer_alone": 5.67, "with_it": 5.13}, "wavenumbers_cm-1": "853i 130 168 239 332 363 408 453 477 543 574 625 696 842 878 955 970 1015 1089 1122 1214 1323 1367 1374 1407 2926 2928 3004 3006 3050", "to_the_nearest_spectators_Å": ["H3–O(l) 2.92", "H10–O(l) 3.07", "C8–O(l) 3.15"], "structure_Å": "C1 0.00 0.00 1.18; H2 -0.18 -0.38 2.20; H3 1.03 0.35 1.05; C4 -1.05 0.92 0.72; H5 -0.67 2.31 0.09; C6 -2.21 1.18 1.54; H7 -2.27 0.58 2.46; C8 -3.15 2.26 1.42; H9 -3.82 2.40 2.27; H10 -2.75 3.21 1.02; Rh(s) -0.18 -1.75 -0.04; Rh(s) -0.94 1.44 -1.38; Rh(s) -2.45 -0.36 -0.07; Rh(s) -0.62 4.01 -0.90; Rh(s) -4.37 1.50 -0.14; O(l) 2.08 3.07 0.86; O(l) -4.43 5.62 0.11; O(l) -6.09 1.30 0.82"}}, "doubts": ["The barrier to getting through the layer from the gas has no estimate here, and may be what limits this step."], "run_times": ["a search for a fragment's layers with the learned potential PET-MAD (97 atoms): 5,657 s on 16 vCPUs (AMD EPYC).", "anneals by molecular dynamics, and relaxations with a learned potential, and not DFT (78 atoms): 107 s on one shared H100.", "relaxations with a learned potential, and not DFT (78 atoms): 2 s on one shared H100.", "rev-vdW-DF2 relaxation of a slab in our DFT code, 5 runs (78 atoms): 67 to 138 s each on 16 vCPUs (AMD EPYC).", "rev-vdW-DF2 single point on a slab in our DFT code, with a search for lower electronic states, 3 runs (78 to 88 atoms): 56 to 455 s each on 16 vCPUs (AMD EPYC, Intel Xeon).", "a search for a fragment's poses with the learned potential PET-MAD (82 atoms): 554 s on 16 vCPUs (Intel Xeon).", "a search for a step's saddles with the learned potential PET-MAD, 2 runs (82 to 88 atoms): 578 to 1,320 s each on 16 vCPUs (AMD EPYC, Intel Xeon).", "a search for a fragment's poses among spectators with the learned potential PET-MAD (88 atoms): 391 s on 16 vCPUs (AMD EPYC).", "rev-vdW-DF2 search for a saddle and its ends in our DFT code, with the learned potential PET-MAD choosing the steps (88 atoms): 918 s on 16 vCPUs (Intel Xeon).", "r²SCAN+rVV10 single point on a slab in our DFT code, with a search for lower electronic states, 2 runs (78 to 88 atoms): 182 to 267 s each on 16 vCPUs (AMD EPYC).", "optB88-vdW single point on a slab in our DFT code, with a search for lower electronic states, 2 runs (78 to 88 atoms): 63 to 75 s each on 16 vCPUs (AMD EPYC).", "RPBE single point on a slab in our DFT code, with a search for lower electronic states, 2 runs (78 to 88 atoms): 40 to 69 s each on 16 vCPUs (AMD EPYC).", "rev-vdW-DF2 force constants of an adsorbate by finite differences in our DFT code, 2 runs (88 atoms): 512 to 682 s each on 16 vCPUs (AMD EPYC, Intel Xeon)."]}